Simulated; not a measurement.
{"formula": "WCo3", "space_group": "P6_3/mmc", "property": "dilute substitutional solute", "of": {"solute": "Cr"}, "method": {"name": "r²SCAN supercell, relaxed in a fixed cell and corrected for its strain", "program": "dft", "known_error": "In pure non-magnetic metals, plain r²SCAN missed 22 measured heats of solution by 0.13 eV on average and up to 0.5, 32 changes of volume by 0.6 Å³ and up to 3.8, with transition metals' the worst, and 18 bindings with a vacancy by 0.07 eV and up to 0.2, and all three heats at saturation were 0.3 to 0.7 eV too high; no compound was checked; no magnet was checked in this functional."}, "notes": ["Those differ slightly, which adds to the error of any difference between the runs, and can by itself fail a check.", "One atom of Cr took the place of one of W or Co in an antiferromagnetic supercell of 64 atoms that repeats every 9.7 Å, and the atoms were relaxed in the fixed cell. Each of three unlike sites was calculated.", "The values leave out spin–orbit coupling.", "The remaining notes are on the crystal's structure and ground state.", "r²SCAN puts the magnetic metals Cr, Fe and Co too low in energy beside many of their compounds, so one that has been made can seem unstable, most of all where that element is among its competing phases.", "A non-collinear magnetic order, of which none was calculated, may be lower.", "r²SCAN can give a metal moments that are too large, or that the real one lacks, and can choose the wrong order."], "caution": "The crystal's structure or ground state is in some doubt; see the notes after the results.", "structure": {"cell": {"a": 5.071, "c": 4.131}, "sites": [["W", "2c", "1/3", "2/3", 0.25], ["Co", "6h", 0.8373, 0.6746, 0.25]], "relaxed_in": "r²SCAN", "starting_structure": "a measured one from the Crystallography Open Database"}, "values": {"replaces": "W", "heat_of_solution_from_its_element_eV": 0.69, "chemical_potential_of_the_replaced_atom_for_that_heat_from_its_element_eV": 0.0, "heat_of_solution_at_saturation_eV": 0.69, "change_of_volume_Å3_per_solute_atom": -2.0, "solute_moment_μB": 2.0}, "ground_state": {"method": "r²SCAN", "program": "dft", "energy_above_hull_meV_per_atom": 88, "magnetic_order": "antiferromagnetic"}, "notes_on_the_results": {"notes": ["Its heat of solution on W is 0.69 eV, counted from antiferromagnetic bcc Cr (space group Im-3m). By these energies the host lies above a mixture of other phases, and so can't grow in equilibrium. The conditions that those would set stand in for its growth, with a chemical potential, counted from the element at 0 K, of 0.00 eV for W. The heat would be 0.75 eV on Co and 0.81 eV on Co. None of the compounds of Cr that were calculated would form first in that growth, so the heat at saturation is the same. The higher the heat at saturation, the less dissolves. The host lies 88 meV per atom above its competing phases of other formulas, and is taken as level with them for the chemical potentials, which is a convention: setting them by the host and some of those phases could move a heat by many times that much. r²SCAN puts the magnetic metal Cr too low in energy beside many of its compounds, so a heat that is counted from it may be some tenths of an eV too high, above all where the solute loses its moment.", "With the Cr on W, relaxing moves the nearest atoms: 12 Co by 0.02 Å inwards on average. The Cr ends 0.02 Å off the site, and as nearest neighbours has 12 Co at 2.50 to 2.54 Å. By the cell's stress and the host's bulk modulus, each atom of Cr would shrink the crystal by 2.0 Å³, or 18% of a mean atom's volume. The Cr has a moment of 2.00 μB. A real solute's may fluctuate or be screened, which this calculation can't show, and its size and heat depend on it.", "On Co the Cr would change the volume by +1.7 Å³, has a moment of 2.19 μB, and has 8 Co at 2.46 to 2.61 Å and 4 W at 2.60 to 2.64 Å. On Co it would change the volume by +2.0 Å³, has a moment of 1.50 μB, and has 8 Co at 2.41 to 2.69 Å and 4 W at 2.56 to 2.65 Å.", "No site between the atoms was calculated. Each cell was relaxed again after the Cr had been pushed 0.3 Å off its place, so that no symmetry could hold it. That gained no more than 0.02 eV. A lower form may still have been missed. Zero-point motion and the entropy of vibrations are left out.", "The remaining notes are on the crystal's structure and ground state.", "In its magnetic order, a distortion strains the crystal by up to 0.6% and shifts atoms by up to 0.01 Å, which is averaged out in the structure that is given."]}, "run_times": {"this_property": ["Choice of a supercell: 3 s on 16 vCPUs (AMD EPYC).", "r²SCAN single point, 8 runs (spin-polarised): from 26 s (16 atoms, 864 k-points) to 3.7 min (64 atoms, 3×3×3 k-mesh) on 16 vCPUs (AMD EPYC), summing to 15 min.", "r²SCAN single point, 3 runs (64 atoms, 6×6×6 k-mesh, spin-polarised): 5.8 to 7.1 min each on 32 vCPUs (AMD EPYC), summing to 20 min.", "r²SCAN relaxation in a fixed cell, 9 runs (64 atoms, 3×3×3 k-mesh, spin-polarised): from 2.1 min (4 steps) to 7.9 min (5 steps) on 16 vCPUs (AMD EPYC), summing to 43 min.", "r²SCAN single point, with its SCF unconverged (64 atoms, 3×3×3 k-mesh, spin-polarised): 32 min on 16 vCPUs (AMD EPYC).", "r²SCAN single point (64 atoms, 3×3×3 k-mesh, spin-polarised): 30 min on 32 vCPUs (Intel Xeon).", "Together these used 50 vCPU-hours.", "Its runs, timed or not, include those on the perfect crystal, but not any shared ones behind its elements' energies and its competing phases."]}}